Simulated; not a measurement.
{"formula": "InAs", "space_group": "F-43m", "property": "point defect", "of": {"defect": "H on As's site"}, "method": {"name": "HSE06 supercell at one k-point, with the atoms relaxed from where r²SCAN+rVV10 left them after a search in PBEsol, and corrected for its size, with r²SCAN+rVV10's changes of energy in a larger supercell of 128 atoms", "program": "VASP 6.6.1, with our DFT code for the band gap and the permittivities, and pydefect 0.10.1 for the correction", "known_error": "This sort of defect wasn't checked systematically, but donors' levels deeper than 0.1 eV were 0.3 eV from measured ones on average, and anion vacancies' 0.5 eV; those tests had no larger supercell and no relaxation in the hybrid. This method failed a later check on impurities in Ge, which was that check's only host with a gap under 1 eV. It missed 9 of 19 measured levels, and we allowed at most a fifth. With each missed one put at a band edge, it was off by 31% of the gap on average, and a guess of mid-gap by 24%. That leaves out 11 more, which it hadn't settled or hadn't been run for."}, "notes": ["Charges from +2 to −4 were calculated, in a supercell of 54 atoms whose images lie 12.9 Å apart. There, at one mean-value k-point, away from Γ, VASP relaxed 25 defect structures with PBEsol, and then, with r²SCAN+rVV10, the best at each charge that the defect held. A relaxation stops, often at its first step in the second functional, once it is predicted to gain under 4 meV more in the first or 8 meV in the second, and that gain is counted. One that runs out of steps may have up to 50 meV left. The size correction (after Kumagai and Oba) uses a static permittivity of 14.9, from our DFT code's perturbation theory with r²SCAN. That functional gives this crystal a direct gap of only 0.15 eV, so the permittivity is a rough one, from a coarse k-mesh that avoids the points of high symmetry.", "Only the nearest neighbours are listed, so longer bonds may be left out."], "caution": "Some of these results are doubtful; see the notes after them.", "structure": {"cell": {"a": 6.082}, "sites": [["In", "4a", 0, 0, 0], ["As", "4c", 0.25, 0.25, 0.25]], "relaxed_in": "r²SCAN+rVV10", "starting_structure": "a measured one from the Crystallography Open Database"}, "values": {"host_band_gap_eV": 0.43}, "ground_state": {"method": "r²SCAN+rVV10", "program": "our DFT code", "energy_above_hull_meV_per_atom": 0, "magnetic_order": "none"}, "notes_on_the_results": {"notes": ["VASP then relaxed the perfect cell and seven of the defect's structures in HSE06, on the same lattice but without dispersion forces. The perfect cell's atoms hardly moved. The valence-band top is the perfect cell's highest level, moved by r²SCAN's step from its k-point to the true top, and the gap of 0.4 eV is HSE06's by our DFT code.", "With r²SCAN+rVV10, VASP also relaxed the states that are stable or nearly so in a larger supercell, of 128 atoms whose images lie 17.2 Å apart, and corrected them likewise. That changed their energies by 0.00 eV at +2, +0.07 eV at +1 and −0.03 eV at 0. HSE06 wasn't run in that cell, and its energies at those charges are given the same changes.", "As the Fermi level rises through the gap, the defect's charge seems to go from +2 to +1, then 0. (+2/+1) isn't settled: at a charge of +1, not every starting structure settled in the search for a distortion that traps its electron. (+1/0) isn't settled: at a charge of +1, not every starting structure settled in the search for a distortion that traps its electron. It isn't known whether the defect can turn negative.", "Counting from the valence-band top, the study from r²SCAN+rVV10's energies, in the same gap, has (+2/0) unsettled at 0.31 eV.", "At a charge of +2, it has 2 In at 2.09 to 2.15 Å, where As had 4 In at 2.63 Å (of which 2 In are now 3.83 to 3.86 Å away), and lies 1.0 Å off the site.", "At a charge of 0 it can rearrange, but the best such structure that was found misses being stable by 0.22 eV where it comes nearest: it has 2 In at 1.79 to 2.28 Å, where As had 4 In at 2.63 Å (of which 2 In are now 3.30 to 3.44 Å away), and lies 1.1 Å off the site.", "The defect's own relaxation in HSE06 gained 0.01 eV at +2, 0.01 eV at +1, 0.03 eV at 0, 0.01 eV at −1, 0.01 eV at −2, 0.01 eV at −3 and 0.02 eV at −4.", "These further numbers aren't settled. By HSE06's own states, at +2, +1, 0, −1, −2, −3 and −4, the metastable (+1/0) lies 0.15 eV below the conduction-band bottom, and (+2/+1) lies 0.36 eV inside the conduction band.", "This defect has settled charges or levels only in r²SCAN+rVV10, so no other functional confirms them.", "The remaining notes are on the crystal's structure and ground state.", "In r²SCAN+rVV10, a gap as narrow as this crystal's is often half the real one, or less."]}, "run_times": {"this_property": ["Our DFT code, r²SCAN single point, 2 runs (2 atoms): 2 s (6×6×6 k-mesh) and 6 s (9×9×9 k-mesh) on 4 vCPUs (AMD EPYC 9R45).", "Our DFT code, r²SCAN single point with band energies, 4 runs (2 atoms, 7×7×7 k-mesh): from 3 s (bands at 2 k-points) to 5 s (bands at 4 k-points) on 4 vCPUs, summing to 16 s.", "Our DFT code, HSE06 single point with band energies, 2 runs (2 atoms, 7×7×7 k-mesh): 5 s (bands at 1 k-point) and 17 s (bands at 2 k-points) on 16 vCPUs (AMD EPYC).", "Our DFT code, r²SCAN DFPT permittivity and Born charges with their ground state (2 atoms, 5×5×5 k-mesh): 16 s on 4 vCPUs (Intel Xeon Platinum 8488C).", "Our DFT code, r²SCAN DFPT Γ-point phonons with their ground state (2 atoms, 5×5×5 k-mesh): 31 s on 4 vCPUs (Intel Xeon Platinum 8259CL).", "pydefect, finite-size charge corrections, 41 runs: 1 to 3 s each on 4 vCPUs, summing to 92 s.", "Its runs, timed or not, include those on the perfect crystal, and the semilocal search for the defect's structures."]}}